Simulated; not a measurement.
{"formula": "Y3Al5O12", "space_group": "Ia-3d", "property": "a first look at the phonon spectrum and its stability", "method": {"name": "harmonic phonons in a learned potential, starting from the crystal as relaxed in r²SCAN", "program": "the learned potential PET-OMat", "settings": {"potential": "PET-OMat"}, "run_in": "PET-OMat", "by_quantity": ["standard entropy: PET-OMat, harmonic, on a structure that the potential relaxed and DFT didn't, at 298 K", "heat capacity: PET-OMat, harmonic, at constant volume, on a structure that the potential relaxed and DFT didn't, at 298 K", "highest phonon at Γ without LO–TO splitting: PET-OMat, harmonic, on a structure that the potential relaxed and DFT didn't"], "in_general": "The potential, and not DFT, relaxes the crystal. Force constants come from moving each atom in a supercell. A potential has no electric fields or spins, so the LO–TO splitting is missing. In PET-MAD, 14 of 217 non-magnetic crystals known at room temperature have imaginary modes, and nine in ten of the stable ones' entropies lie within 8% of measured ones (CRC Handbook; Robie and Hemingway, 1995). The potential gives the forces, and no DFT is run. Our own scripts relax the crystal, and find the force constants and frequencies at the calculated wavevectors. phonopy interpolates, and the scripts sum over its modes."}, "notes": ["Dispersion: the lowest and highest modes' frequencies in cm⁻¹ along three lines from Γ, in the reciprocal axes of the conventional cell, up to the wave that doubles the primitive cell. A point with * is interpolated."], "values": {"has_no_imaginary_phonon_by_a_learned_potential": true, "lowest_optical_phonon_at_Γ_(negative_if_imaginary)_by_a_learned_potential_in_cm⁻¹": 112, "highest_phonon_at_Γ_without_the_LO_shift_by_a_learned_potential_in_cm⁻¹": 831, "lowest_phonon_among_the_waves_that_double_the_cell_(negative_if_imaginary)_by_a_learned_potential_in_cm⁻¹": 107, "most_imaginary_phonon_(negative_or_0_if_there_is_none)_by_a_learned_potential_in_cm⁻¹": 0, "top_of_the_phonon_spectrum_by_a_learned_potential_in_cm⁻¹": 831, "mean_phonon_frequency_by_a_learned_potential_in_cm⁻¹": 412, "ratio_of_the_lowest_phonon_gap's_upper_edge_to_its_lower_(1_if_there_is_no_gap)_by_a_learned_potential": 1.06, "zero-point_energy_by_a_learned_potential_in_meV_per_atom": 76.7, "vibrational_entropy_at_298_K_by_a_learned_potential_in_J/(K·mol_of_atoms)": 15.3, "harmonic_heat_capacity_at_298_K_by_a_learned_potential_in_J/(K·mol_of_atoms)": 17.8}, "structure": {"cell": {"a": 12.01}, "sites": [["Y", "24c", 0.125, 0, 0.25], ["Al", "16a", 0, 0, 0], ["Al", "24d", 0.375, 0, 0.25], ["O", "96h", 0.0307, 0.0504, 0.6489]], "relaxed_in": "r²SCAN", "starting_structure": "a measured one from the Crystallography Open Database"}, "notes_on_the_results": {"notes": ["Harmonic phonons in the learned potential PET-OMat, which learned PBE, from moving each atom in a supercell at least 12 Å across. The potential itself relaxed the crystal, to 11.09 Å³ per atom, and every value here is for that structure, which DFT didn't relax. The potential has no electric fields, so a polar insulator's LO–TO splitting is missing, and the top of its spectrum may be too low.", "Stability: no mode is imaginary at the wavevectors that were calculated, and the interpolation finds none between them, though it can miss a weak instability to a uniform strain.", "At Γ the optical modes are at 112 (×3), 123 (×3), 128 (×3), 129 (×3), 136 (×3), 146 (×3), 152 (×2), 155, 165 (×3), 167, 173 (×3), 198 (×3), 201 (×3), 205 (×2), 205 (×3), 208 (×3), 222 (×3), 243 (×3), 243 (×2), 245 (×3), 246, 263 (×3), 269 (×3), 272 (×3), 273 (×3), 282 (×3), 288 (×3), 293 (×2), 302, 308, 310 (×3), 313 (×3), 320 (×2), 321 (×2), 334 (×3), 345, 346 (×3), 347 (×2), 349 (×3), 350 (×3), 356 (×3), 364 (×3), 366, 366 (×3), 370 (×3), 379 (×2), 382, 386 (×3), 392 (×3), 409, 410 (×3), 410 (×3), 411 (×2), 414 (×3), 420, 422 (×2), 425 (×3), 429 (×3), 443, 444 (×3), 447 (×3), 448 (×3), 489 (×3), 489 (×3), 492, 498 (×2), 503 (×2), 508 (×2), 512 (×3), 520 (×3), 536, 538 (×3), 544 (×3), 551 (×3), 569 (×3), 582 (×2), 618, 657 (×3), 668 (×3), 670 (×3), 674 (×3), 685 (×2), 695 (×3), 698 (×3), 699 (×3), 721 (×3), 724 (×2), 731 (×3), 731 (×2), 752, 753 (×3), 761 (×3), 762 (×3), 815, 826 (×3) and 831 cm⁻¹. No mode elsewhere is higher.", "On the zone's boundary, where a wave doubles the cell, the lowest mode at each point is 107 cm⁻¹ at H. The softest has 83% of its kinetic energy on Y. Y moves furthest.", "Branches, with each element's share of their kinetic energy: 192 from 0 to 618 cm⁻¹ (57% O, 24% Al, 19% Y); 48 from 656 to 831 cm⁻¹ (72% O, 27% Al). The gap between them is 38 cm⁻¹ wide, and the frequency of its upper edge is 1.06 times that of its lower edge.", "The mean frequency is 412 cm⁻¹. By element it is 183 for Y, 430 for Al and 463 for O. At 298 K the root-mean-square displacement along one axis is 0.064 Å for Y, 0.060 Å for Al and 0.069 Å for O.", "The zero-point energy is 76.7 meV per atom, and the vibrational free energy, with it, is 58 meV per atom at 298 K, −15 at 600 K and −164 at 1000 K. At 298 K the entropy is 15.3 and the heat capacity at constant volume 17.8 J/(K·mol of atoms), which is 72% of 3R. These leave out anharmonicity, thermal expansion and any part of the electrons or spins.", "Along (ζ, 0, 0), ζ = 0: 0 (×3), 112 (×3), 123 (×3), 128 (×3), 129 (×3), 136 (×3), 146 (×3), 152 (×2), 155, 165 (×3), 167, 173 (×3), 198 (×3), 201 (×3), 205 (×2), …, 761 (×3), 762 (×3), 815, 826 (×3), 831; ζ = 1/2*: 63 (×2), 102, 110, 112 (×2), 116 (×2), 116, 121, 121, 125 (×2), 131 (×2), 134, 137 (×2), 141, 147, 148 (×2), …, 777, 821, 821 (×2), 822, 827; ζ = 1: 107 (×2), 108 (×6), 109 (×4), 137 (×6), 141 (×4), 169 (×4), 174 (×6), 190 (×2), 201 (×6), 212 (×6), 232 (×2), 247 (×4), 254 (×2), 256 (×6), 272 (×6), …, 730 (×6), 738 (×2), 768 (×6), 785 (×2), 817 (×6).", "Along (ζ, ζ, 0), ζ = 0: as above; ζ = 1/4*: 46, 48, 74, 108, 110, 115, 119, 120, 123, 124, 124, 127, 127, 131, 132, …, 775, 820, 820, 823, 826 (×2); ζ = 1/2*: 85 (×2), 87 (×2), 116 (×2), 117 (×2), 123 (×2), 125 (×2), 128 (×2), 131 (×2), 142 (×2), 146 (×2), 147 (×2), 157 (×2), 166 (×2), 173 (×2), 180 (×2), …, 772 (×2), 779 (×2), 800 (×2), 821 (×2), 826 (×2).", "Along (ζ, ζ, ζ), ζ = 0: as above; ζ = 1/2*: 97 (×4), 109 (×4), 128 (×4), 129 (×4), 139 (×4), 162 (×4), 168 (×4), 176 (×4), 192 (×4), 195 (×4), 206 (×4), 220 (×4), 235 (×4), 241 (×4), 250 (×4), …, 733 (×4), 738 (×4), 757 (×4), 800 (×4), 820 (×4); ζ = 1: 107 (×2), 108 (×6), 109 (×4), 137 (×6), 141 (×4), 169 (×4), 174 (×6), 190 (×2), 201 (×6), 212 (×6), 232 (×2), 247 (×4), 254 (×2), 256 (×6), 272 (×6), …, 730 (×6), 738 (×2), 768 (×6), 785 (×2), 817 (×6)."]}, "run_times": {"this_calculation": ["The learned potential PET-OMat, relaxation, and finite-displacement phonons in a supercell (160 atoms, 480 displacements): 1.9 min on 16 vCPUs (AMD EPYC).", "phonopy, phonon spectrum and thermal properties from given force constants (80 atoms): 3 s on 4 vCPUs (Intel Xeon).", "phonopy, phonon dispersion from given force constants (80 atoms): 2 s on 4 vCPUs (Intel Xeon).", "Together these used 31 vCPU-minutes."]}}